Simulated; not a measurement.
{"capacitor": "A film of tetragonal (P4mm) PbZr₀.₅Ti₀.₅O₃ (001), 11 cation planes thick, ending in (Zr,Ti)O₂, at the polar bulk's lattice, between O-ended IrO₂(101) electrodes", "model": "It's a periodic stack at 0 K, which starts as one domain with abrupt, coherent interfaces, though the search may move their outermost anions. One slab of the electrode joins the film's top to the next image's bottom, which shorts the capacitor. The cell's area is 95.4 Å², each plane has 6 of the film's cations, and the electrodes are strained onto it. The alloy is one ordered arrangement, with the same composition in every layer, so its gap can differ from a random alloy's. All but three planes at each face of the film move sideways as one, so in its middle the octahedra can't tilt, nor the film polarise in its plane.", "method": "Plane-wave PAW DFT in VASP 6.6.1 at 520 eV, with 2 irreducible k-points, Gaussian smearing of 0.15 eV and no spin. For each face the learned potential PET-MAD proposed structures, from a basin-hopping search of the registry and the outermost atoms' places, at one orientation of the electrode. Where it found several low ones, they were ranked by three DFT steps each, in a film of 9 cation planes whose middle was held as in the bulk. The whole stack's atoms and its third cell vector were then relaxed in r²SCAN+rVV10, with PET-MAD proposing the steps. Every other method is a single point on that structure. A barrier is the distance from the Fermi level to the film's band edge, extrapolated to its outermost cations along the straight line of the electrostatic potential at its middle's atoms, whose slope is the field. In a polar (001) fluorite that line is fitted with a tail from each face, which falls to 31% a plane, so its field is the one that the middle would have without the faces' distortions. r²SCAN+rVV10's edges are those of a crystal that repeats the film's middle, on a Γ-centred mesh and without spin–orbit coupling. Each other method's edges are those, moved by its difference from r²SCAN+rVV10 in the bulk. r²SCAN+rVV10, PBEsol, LDA and RPBE, whose gaps are too small, are each self-consistent in the whole stack, as is TASK, whose gap is wider. The values with HSE06's edges keep r²SCAN+rVV10's potential and Fermi level in the stack. HSE06's shift of the bulk's edges is calculated with the PAW file Pb_d, and everything else with Pb_d_GW. The polarisation is the Berry phase of the crystal that repeats the middle, and the displacement field adds the electrons' response to the film's field, by PBEsol's optical permittivity. A layer's offset is null where it lacks a fifth or more of the bulk's anions. A contact is a pair within 1.2 times the sum of its covalent radii, and isn't a bond where anions lie between two metals.", "known_errors": "These ideal interfaces miss our marks against measured ones, which are rough, oxidised and full of defects. Our 52 barriers with HSE06's edges are a mean of 0.6 eV (28%) off, counting three that we couldn't calculate as wholly wrong, and their changes between electrodes 0.47 eV (94%), with 71% of signs right. In GaN the Fermi level always came out too near the valence band, by up to 1.2 eV. In our own tests, HSE06 in the whole stack differed from its edges alone by a mean of 0.15 eV, and by up to 0.7 (25%). An electrode twice as thick moved two stacks' barriers by up to 0.07 eV (3%), and Quantum ESPRESSO matched VASP's PBEsol barriers to a mean of 0.01 eV (under 1%). The barriers' changes on switching also miss our mark. Eight are a mean of 0.7 eV (130%) from measured ones, which is worse than guessing no change. SrRuO₃'s screening length on BaTiO₃ is 2.1 and 3.4 times two measured ones. An electrode twice as thick moved two stacks' changes by 0.05 eV (14 and 10%). Faces of nearly the same energy can have very different barriers, and the search can miss a lower one. Between HfO₂, Hf₀.₅Zr₀.₅O₂ and ZrO₂ on one electrode, beyond the usual shift between those films, 30% of the barriers differed by over 0.25 eV (14% of their mean), and the worst by 2.5 eV, which can reverse the change on switching. So such a difference may come from the face that was found, and not from the film or electrode.", "numerical_checks": "The relaxation took 21 DFT points, and left a largest force of 0.015 eV/Å. A single point with spin ended with moments of up to 0.38 µB, on Ir, and an energy 0.063 eV a cell lower. A finer k-mesh moves PBEsol's barriers by up to 0.004 eV (0.2% of its gap), and the voltage across the film from -1.045 to -1.049 V (by 0%). Spin moves r²SCAN+rVV10's barriers by up to 0.008 eV (0.3% of its gap), and the voltage across the film from -1.146 to -1.136 V (by 1%).", "doubts": ["The electrode is strained by up to 5.9%."], "the_film's_bulk": {"lattice": "stress-free", "atoms_in_its_cell": 10, "that_cell's_r²SCAN+rVV10_edges_A": [5.64, 5.64, 4.257], "angles_deg": [90.0, 90.0, 90.0], "gaps_eV": {"r²SCAN+rVV10": 2.8, "PBEsol": 2.39, "LDA": 2.34, "RPBE": 2.49, "TASK": 3.41, "HSE06": 3.51}, "the_polar_phase's_r²SCAN+rVV10_polarisation_across_the_film_uC_per_cm2": 84.5, "its_PBEsol_optical_permittivity": 6.25}, "the_electrodes": {"crystal": "rutile IrO₂", "face": "O-ended IrO₂(101)", "r²SCAN+rVV10_bulk_a_b_c_A": [4.493, 4.493, 3.176], "principal_strains_to_fit_the_film_percent": [2.5, -5.9], "atomic_planes": 12, "atoms_in_its_first_plane": {"O": 8}}, "on_switching": {"about": "The downward state is the upward one inverted. Each polarity has its own lowest interfaces, so these include any change in their bonding or registry, which a real electrode may not follow. The effective screening length is ε₀ times the barrier's change over the displacement field's, and is negative where that bonding outweighs the imperfect screening.", "either_electrode": {"electron_barrier_with_the_polarisation_pointing_away_less_towards_it_eV": {"r²SCAN+rVV10": 1.15, "PBEsol": 1.04, "LDA": 1.05, "RPBE": 1.08, "TASK": 1.31, "the_methods_agree_in_sign": "yes", "PBEsol_on_a_finer_k-mesh": 1.05, "r²SCAN+rVV10_with_spin": 1.14}, "r²SCAN+rVV10_effective_screening_length_A": 0.088}}, "polarised_upwards": {"outcome": "It stays polar, with 72% of the bulk's polarisation across its middle.", "between_the_outermost_cation_planes_A": 21.05, "barriers_at_the_bottom_and_top_eV": {"HSE06's edges on r²SCAN+rVV10's line-up": {"for_electrons": [2.31, 1.17], "for_holes": [1.2, 2.35]}, "r²SCAN+rVV10": {"for_electrons": [2.01, 0.86], "for_holes": [0.8, 1.94]}, "PBEsol": {"for_electrons": [1.61, 0.57], "for_holes": [0.78, 1.83]}, "LDA": {"for_electrons": [1.57, 0.52], "for_holes": [0.77, 1.82]}, "RPBE": {"for_electrons": [1.69, 0.62], "for_holes": [0.79, 1.87]}, "TASK": {"for_electrons": [2.41, 1.1], "for_holes": [1.0, 2.31]}, "PBEsol_on_a_finer_k-mesh": {"for_electrons": [1.61, 0.57], "for_holes": [0.78, 1.83]}, "r²SCAN+rVV10_with_spin": {"for_electrons": [2.0, 0.86], "for_holes": [0.8, 1.94]}}, "upward_field_in_the_film_MV_per_cm": {"r²SCAN+rVV10": -5.4, "PBEsol": -5.0, "LDA": -5.0, "RPBE": -5.1, "TASK": -6.2}, "r²SCAN+rVV10_in_the_middle": {"upward_polarisation_of_its_structure_at_no_field_uC_per_cm2": 60.9, "upward_displacement_field_uC_per_cm2": 57.9, "strain_across_the_film_percent": -2.1}, "r²SCAN+rVV10_cation_planes_from_the_bottom": {"height_A": [0.0, 2.36, 4.39, 6.6, 8.53, 10.77, 12.7, 14.94, 16.91, 19.15, 21.05], "cations'_offset_above_their_layer's_anions_A": [0.33, 0.68, 0.27, 0.31, 0.25, 0.33, 0.25, 0.32, 0.28, 0.33, 0.14], "that_offset_in_the_bulk_A": [0.36, 0.48, 0.36, 0.48, 0.36, 0.48, 0.36, 0.48, 0.36, 0.48, 0.36], "states_at_the_Fermi_level_per_eV_and_cation": [0.045, 0.014, 0.0014, 0.00037, 4.6e-05, 1.7e-05, 2.8e-05, 0.00014, 0.0011, 0.01, 0.044], "cations'_mean_Bader_charge_e": [2.44, 1.4, 2.44, 1.4, 2.47, 1.41, 2.47, 1.4, 2.47, 1.36, 2.43]}, "r²SCAN+rVV10_interfaces": {"bottom": {"outermost_cations_to_the_electrode's_first_plane_A": 1.85, "that_plane's_buckling_A": 0.26, "outermost_non-metals'_heights_beyond_those_cations_A": {"O": [-0.83, -0.81, -0.69, -0.68, 0.61, 0.65, 0.76, 0.82, 0.88, 0.96, 1.06, 1.17]}, "contacts_from_the_film_to_the_electrode": [{"pair": "Ti–O", "per_nm2": 3.1, "shortest_and_mean_A": [1.85, 2.08]}, {"pair": "O–Ir", "per_nm2": 8.4, "shortest_and_mean_A": [1.92, 2.01]}, {"pair": "Zr–O", "per_nm2": 3.1, "shortest_and_mean_A": [2.13, 2.2]}, {"pair": "Ti–Ir", "per_nm2": 7.3, "shortest_and_mean_A": [2.84, 3.3]}, {"pair": "Zr–Ir", "per_nm2": 6.3, "shortest_and_mean_A": [3.11, 3.38]}], "the_film_is_reconstructed_here": "Its atoms under the outermost cations lie up to 2.0 Å from the bulk's sites.", "Bader_charge_of_the_electrode's_nearer_half_e_per_nm2": 0.41, "outermost_non-metals'_mean_Bader_charges_e": {"O": -1.12}, "search": "PET-MAD relaxed 192 structures, and DFT tried 4. In J/m² over the chosen one they had 0.07, 0.00, 0.00, 0.03 in r²SCAN+rVV10, roughly, and -0.01, 0.00, 0.01, 0.04 on PET-MAD."}, "top": {"outermost_cations_to_the_electrode's_first_plane_A": 1.62, "that_plane's_buckling_A": 0.36, "outermost_non-metals'_heights_beyond_those_cations_A": {"O": [-0.87, -0.82, -0.72, -0.67, -0.64, -0.48, 0.27, 0.36, 0.44, 0.47, 0.51, 0.53]}, "contacts_from_the_film_to_the_electrode": [{"pair": "Ti–O", "per_nm2": 3.1, "shortest_and_mean_A": [1.78, 1.82]}, {"pair": "Zr–O", "per_nm2": 5.2, "shortest_and_mean_A": [1.98, 2.18]}, {"pair": "O–Ir", "per_nm2": 6.3, "shortest_and_mean_A": [2.09, 2.14]}, {"pair": "Pb–O", "per_nm2": 1.0, "shortest_and_mean_A": [2.37, 2.37]}, {"pair": "Ti–Ir", "per_nm2": 7.3, "shortest_and_mean_A": [2.74, 3.23]}, {"pair": "Zr–Ir", "per_nm2": 8.4, "shortest_and_mean_A": [2.94, 3.27]}], "the_film_is_reconstructed_here": "Its atoms under the outermost cations lie up to 1.3 Å from the bulk's sites.", "Bader_charge_of_the_electrode's_nearer_half_e_per_nm2": -2.31, "outermost_non-metals'_mean_Bader_charges_e": {"O": -1.21}, "search": "PET-MAD relaxed 192 structures, and DFT tried 4. In J/m² over the chosen one they had 0.02, 0.03, 0.00, 0.17 in r²SCAN+rVV10, roughly, and -0.02, -0.02, 0.00, 0.01 on PET-MAD."}}, "r²SCAN+rVV10_structure": {"formula": "Ti18O166Zr18Pb30Ir32", "cell_A": [[5.64, 0.0, 0.0], [0.0, 16.919, 0.0], [0.475, 2.392, 34.09]], "only_these_atoms_are_printed": "those from 0.7 Å inside the outermost cations' planes to 3.7 Å outside", "atoms_x_y_z_A": "O 2.89 15.14 -3.69; O 0.06 14.89 -3.66; O 0.14 2.11 -3.62; O 2.97 2.45 -3.55; O 2.86 10.99 -3.49; O 0.02 10.74 -3.44; O 0.19 6.31 -3.41; O 2.98 6.68 -3.40; Ir 4.18 13.98 -2.79; Ir 1.37 16.08 -2.78; Ir 4.25 1.16 -2.74; Ir 1.39 3.29 -2.67; Ir 4.25 5.38 -2.61; Ir 1.35 11.95 -2.61; Ir 4.13 9.81 -2.57; Ir 1.46 7.65 -2.56; O 2.70 0.29 -2.02; O 5.55 0.05 -1.99; O 2.62 4.52 -1.83; O 2.72 13.07 -1.82; O 5.44 4.09 -1.81; O 5.52 8.67 -1.80; O 5.57 13.05 -1.77; O 2.68 8.84 -1.76; O 4.20 15.04 -1.17; O 1.23 2.25 -1.06; O 1.35 10.96 -0.96; O 4.14 10.72 -0.88; O 4.20 6.41 -0.82; O 1.50 15.45 -0.76; O 4.16 1.54 -0.65; O 1.40 6.86 -0.61; Ti 5.43 7.65 -0.26; Ti 0.04 14.28 -0.08; Zr 3.27 16.56 -0.07; Ti 5.44 2.84 0.09; Zr 2.85 11.86 0.11; Zr 2.65 5.32 0.20; O 4.09 4.03 0.68; O 1.13 4.19 0.69; O 4.42 9.85 20.38; O 1.18 12.35 20.40; O 4.05 12.62 20.57; Zr 2.96 6.01 20.89; Ti 5.48 13.64 20.96; Zr 2.80 11.02 21.02; Ti 0.13 8.57 21.10; Ti 0.17 3.70 21.11; Zr 2.49 16.24 21.19; O 1.41 2.13 21.32; O 4.30 15.30 21.40; O 4.34 2.55 21.49; O 4.26 7.45 21.52; O 1.47 14.62 21.55; O 1.32 7.07 21.58; O 0.44 0.05 22.47; O 3.16 0.56 22.57; O 3.06 4.98 22.62; O 0.28 4.60 22.66; O 5.50 12.96 22.70; O 0.19 9.32 22.72; O 3.26 9.79 22.77; O 2.40 12.17 22.82; Ir 1.51 1.46 23.33; Ir 4.29 3.61 23.39; Ir 4.42 16.15 23.40; Ir 1.47 5.98 23.43; Ir 4.30 8.19 23.48; Ir 1.45 13.90 23.52; Ir 1.57 10.35 23.76; Ir 4.19 11.86 23.77; O 5.54 2.30 24.15; O 2.70 2.79 24.19; O 5.49 6.77 24.25; O 2.82 15.24 24.26; O 2.73 7.23 24.27; O 0.10 15.06 24.36; O 0.04 11.08 24.71"}}, "notes_on_the_results": {"doubts": ["In this stack, the top electrode's plane 1, counted from the film, rearranged, with atoms 0.6 Å (rms) from its crystal's sites."]}, "run_times": ["r²SCAN+rVV10 relaxation of the film's bulk crystal in VASP (10 atoms): 1,257 s on 32 vCPUs (AMD EPYC).", "r²SCAN+rVV10, PBEsol, LDA, RPBE, TASK band edges of the film's bulk crystal in VASP (10 atoms): 85 s on 32 vCPUs (Intel Xeon).", "r²SCAN+rVV10, HSE06 band edges of the film's bulk crystal in VASP (10 atoms): 693 s on 32 vCPUs (Intel Xeon).", "r²SCAN+rVV10 Berry phases and PBEsol optical permittivity of the film's bulk crystal in VASP (10 atoms): 936 s on 32 vCPUs (AMD EPYC).", "r²SCAN+rVV10 relaxation of an electrode's bulk crystal in VASP (6 atoms): 997 s on 16 vCPUs (AMD EPYC).", "search for an interface's structure with the learned potential PET-MAD, 2 runs (204 atoms): 1,591 to 1,974 s each on 32 vCPUs (AMD EPYC, Intel Xeon).", "first relaxation of a capacitor with the learned potential PET-MAD, 8 runs (234 to 264 atoms): 23 to 43 s each on 8 vCPUs (Intel Xeon).", "r²SCAN+rVV10 relaxation of a capacitor in VASP, with steps from PET-MAD, 11 runs (234 to 264 atoms): 5,239 to 20,696 s each on 32 vCPUs (AMD EPYC, Intel Xeon).", "r²SCAN+rVV10 single point of a capacitor in VASP, with Bader charges by critic2 (264 atoms): 4,985 s on 32 vCPUs (AMD EPYC).", "PBEsol, LDA, RPBE single points of a capacitor in VASP (264 atoms): 3,717 s on 32 vCPUs (AMD EPYC).", "PBEsol single point of a capacitor in VASP (264 atoms): 3,338 s on 32 vCPUs (Intel Xeon).", "r²SCAN+rVV10 single point of a capacitor with spin in VASP (264 atoms): 9,607 s on 32 vCPUs (Intel Xeon).", "TASK single point of a capacitor in VASP (264 atoms): 3,828 s on 32 vCPUs (AMD EPYC).", "r²SCAN+rVV10 band edges and Berry phase of a crystal that repeats the film's middle in VASP (10 atoms): 118 s on 32 vCPUs (AMD EPYC)."]}